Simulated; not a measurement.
{"formula": "La4SbTe7", "space_group": "P-4m2", "property": "orbital make-up of the electronic states", "method": {"name": "r²SCAN+rVV10, with Löwdin's projections of the states", "program": "our DFT code", "known_error": "In our tests on 61 crystals, our DFT code and VASP agreed within 0.05 eV on a centre and 1 point on a share nine times in ten, but another choice of orbitals often changes a share by 10 to 60% of itself, and typically moves a centre by 0.1 eV, or by 0.3 for an early metal's d and 0.7 for a metal's p."}, "notes": ["Our DFT code projects the states on free atoms' orbitals, made orthogonal by Löwdin's method, and our own script averages over energy, so counts and shares are approximate.", "A shell's centre is the mean energy of the middle 80% of its filled states, over all its element's atoms, and its marks are the means around their 10% and 90% points. Its count includes its share of the bonds, so a formally empty shell has one too.", "Energies are from the Fermi level, and states are counted down to −12 eV, or −17 for La 5d, Sb 5s, Sb 5p, Te 5s and Te 5p. A shell may have gaps between its marks, so its centre is a mean and needn't be a level. Weight in a distant band can pull a mark far out, and the centre too.", "Densities of states are of both spins, and are converged to about 5%, except beside narrow peaks and in dips. Those at the Fermi level are averaged over about 0.1 eV, so beside a steep edge they take in its tail.", "The rest of the states lies in shells that aren't named, such as most elements' outer s, or in no orbital, as between the atoms. Most metals' empty p shells aren't projected on, so their neighbours' counts and shares take in part of that weight.", "The d shell of La is wide enough to take in part of the neighbours' states, so its weight in the filled states and at the Fermi level can be too high.", "The f shell of La is empty in the free atom, so its count is mixed in from other states, and its weight in the filled states and at the Fermi level depends much on the projection.", "These states are calculated without spin–orbit coupling, which would split Sb 5p and Te 5p."], "structure": {"cell": {"a": 4.504, "c": 18.696}, "sites": [["La", "2g", 0, 0.5, 0.1388], ["La", "2g", 0, 0.5, 0.6362], ["Sb", "1a", 0, 0, 0], ["Te", "1b", 0.5, 0.5, 0], ["Te", "1c", 0.5, 0.5, 0.5], ["Te", "1d", 0, 0, 0.5], ["Te", "2g", 0, 0.5, 0.3176], ["Te", "2g", 0, 0.5, 0.8142]], "relaxed_in": "r²SCAN+rVV10", "starting_structure": "a calculated one from the Materials Project"}, "values": {"filled_shells": {"La 5d": {"electrons_per_atom": 2.0, "centre_eV": null, "lower_mark_eV": null, "upper_mark_eV": -1.6}, "La 4f": {"electrons_per_atom": 0.2, "centre_eV": -1.91, "lower_mark_eV": -4.5, "upper_mark_eV": -0.6}, "Sb 5s": {"electrons_per_atom": 1.7, "centre_eV": -9.05, "lower_mark_eV": -10.7, "upper_mark_eV": -4.8}, "Sb 5p": {"electrons_per_atom": 3.3, "centre_eV": -2.59, "lower_mark_eV": -5.9, "upper_mark_eV": -0.6}, "Te 5s": {"electrons_per_atom": 1.7, "centre_eV": -11.28, "lower_mark_eV": -12.5, "upper_mark_eV": -9.4}, "Te 5p": {"electrons_per_atom": 4.3, "centre_eV": -2.92, "lower_mark_eV": -4.8, "upper_mark_eV": -1.4}}, "states_at_the_fermi_level_per_eV_per_atom": 0.16, "mean_states_per_eV_per_atom_in_ranges_from_the_fermi_level": {"−1.5 to 0 eV": 0.31, "−0.3 to 0 eV": 0.16, "0 to 0.3 eV": 0.18, "0 to 1.5 eV": 0.34}, "shares_at_the_fermi_level_percent": {"Te 5p": 48, "Sb 5p": 20, "La 5d": 16, "La 4f": 8, "Te 5s": 4, "Sb 5s": 1, "the rest": 4}, "states_at_the_fermi_level_per_eV_per_atom_of_its_element": {"La 5d": 0.075, "La 4f": 0.037, "Sb 5s": 0.021, "Sb 5p": 0.39, "Te 5s": 0.01, "Te 5p": 0.13}}, "ground_state": {"method": "r²SCAN+rVV10", "program": "our DFT code", "energy_above_hull_meV_per_atom": 1, "magnetic_order": "none"}, "notes_on_the_results": {"notes": ["Part of La 5d lies far down, among the s bands, which pull its lower mark down to −9.8 eV, and can pull its centre too, which comes out at −3.40 eV, so neither is given as a value.", "Within 1.5 eV of the Fermi level the density of states, per eV and atom and averaged over about 0.1 eV, is highest (1.13) at the upper end of that range. Within 1.5 eV of the Fermi level it is lowest (0.16) at −0.15 eV."]}, "run_times": {"this_property": ["Our DFT code, r²SCAN+rVV10 single point with density of states (12 atoms, 192 k-points, 900-point k-mesh for the density of states): 71 s on 16 vCPUs (AMD EPYC)."]}}